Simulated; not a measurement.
{"material": "amorphous Si₆₃C₂₈N₉ at 2.342 g/cm³", "family": "covalent amorphous films", "design": {"base": "Si", "second": "N", "second_percent": 9, "third": "C", "third_percent": 28, "fourth": null, "fourth_percent": 0, "packing": 92}, "nominal_atomic_percent": {"C": 28.0, "N": 9.0, "Si": 63.0}, "method": "One cell of this glass, which learned potentials quenched from the melt and DFT then relaxed. One cell's values scatter about the glass's. Springs hindered gas molecules from forming while it was hot, and where there is Si they also hinder any O from bonding to C or H. The density is an input. So fast a quench leaves far more dangling bonds than a real film has, and the composition may really crystallise or unmix. VASP then calculated the cells in r²SCAN+rVV10 at one k-point, without spin. A cell counts as relaxed if no force is over 0.15 eV/Å. A learned potential proposes how the ions follow a strain or a field, and directions in which it slides are pinned. That can leave one cell's modulus a fifth too high. The moduli are Voigt's averages, an upper bound. Neighbours are counted within 0.4 Å of the sum of their covalent radii but not across four-membered rings, and their means are over the atoms other than hydrogen. The mean bond length averages each kind of bond's median, and leaves out bonds to hydrogen. The formation energy is from the elements' crystals and molecules, whose runs had their own cutoff and k-meshes, with no correction. The electrons' responses are plain r²SCAN's. The spectrum is of independent electrons on a finer mesh, with the empty bands raised by HSE06's shift. The index is at 633 nm, from ε∞ in a finite field, with that spectrum's dispersion. A defect's absorption can pull a cell's index below √ε∞.", "check_against_measurements": {"summary": "Against measurements on deposited films, at their measured densities, this method's mean error, and its root-mean-square error in a change, were: Young's modulus 15% high and 31% (9 cases, and 4 with no value); index 31% high and 76% (10 cases, and 7 with no value); dielectric constant κ 4% low and 23% (13 cases, and 1 with no value). Over amorphous materials of all sorts, they were 1% high and 2% for 50 bond lengths, and 1% high and 13% for 53 coordination numbers. The index did no better than predicting no change. No formation energy or thermal conductivity was compared.", "properties": {"Young's modulus": {"bar": "missed, with an error in a change of 31%, against a bar of 22% and 143% for predicting no change", "least_change_taken_as_resolved": "37%"}, "dielectric constant κ": {"bar": "missed, with an error in a change of 23%, against a bar of 15% and 40% for predicting no change", "least_change_taken_as_resolved": "27%"}, "mean bond length": {"bar": "missed, with an error in a change of 2.7% among films, against a bar of 2% and 22% for predicting no change", "least_change_taken_as_resolved": "4%"}, "mean coordination number": {"bar": "missed, with an error in a change of 13% (15% among films), against a bar of 10% and 69% for predicting no change", "least_change_taken_as_resolved": "17%"}}, "failed": {"refractive index": "an error in a change of 76%, against a bar of 3.5% and 18% for predicting no change"}}, "atoms_in_the_cell": {"C": 28, "N": 8, "Si": 62}, "density_g_per_cm3": 2.342, "youngs_modulus_gpa": 162.246, "mean_coordination": 3.796, "mean_bond_length_angstrom": 2.036, "formation_energy_ev_per_atom": 0.099, "pressure_gpa": -6.312, "static_dielectric_constant": 11.909, "refractive_index": 3.403, "bulk_modulus_gpa": 82.872, "shear_modulus_gpa": 69.117, "electronic_dielectric_constant": 8.775, "hse06_gap_between_levels_at_gamma_ev": 1.321, "failures": [], "structure_from_the_learned_potential": {"cubic_cell_side_angstrom": 11.579, "positions_angstrom": {"C": [[6.207, 10.386, 8.401], [3.795, 10.652, 3.216], [2.899, 2.054, 3.457], [7.751, 4.596, 3.416], [0.502, 7.32, 11.563], [8.245, 8.84, 6.653], [6.386, 5.374, 0.907], [9.997, 9.28, 1.584], [7.676, 0.286, 5.942], [5.995, 1.872, 7.697], [9.841, 8.066, 9.189], [10.17, 6.375, 6.463], [5.039, 8.118, 6.616], [4.448, 4.552, 3.05], [11.507, 1.178, 3.618], [6.885, 9.592, 1.876], [7.216, 6.023, 6.132], [4.553, 11.373, 6.058], [3.459, 9.287, 3.997], [0.055, 7.851, 4.024], [8.625, 7.595, 3.841], [4.773, 2.555, 0.732], [6.85, 7.353, 8.987], [6.87, 3.593, 10.161], [5.715, 7.022, 3.61], [6.385, 9.703, 4.523], [0.661, 10.329, 5.193], [8.869, 5.062, 8.725]], "N": [[10.411, 0.907, 6.033], [1.361, 9.482, 2.1], [7.455, 0.828, 10.238], [7.657, 2.486, 1.139], [9.058, 10.999, 8.357], [8.746, 2.167, 8.054], [9.453, 10.26, 4.34], [8.033, 9.655, 10.743]], "Si": [[1.417, 1.364, 2.395], [6.971, 8.371, 3.386], [10.577, 2.695, 2.907], [3.358, 0.171, 7.541], [4.167, 7.887, 2.863], [6.044, 2.883, 5.94], [5.016, 6.547, 0.326], [0.005, 7.409, 5.897], [3.813, 8.035, 8.099], [11.363, 6.231, 3.049], [8.579, 4.481, 10.477], [0.294, 1.802, 5.474], [0.014, 7.417, 9.787], [8.96, 6.054, 2.75], [10.272, 2.771, 10.746], [7.241, 5.712, 7.999], [0.165, 9.538, 6.831], [4.301, 4.48, 5.008], [8.597, 7.225, 5.743], [3.305, 5.892, 1.929], [8.179, 2.806, 2.807], [9.852, 3.479, 8.285], [6.612, 8.669, 7.644], [5.521, 4.416, 9.038], [4.088, 2.919, 2.32], [1.449, 7.885, 7.846], [2.522, 10.791, 1.728], [4.339, 10.179, 9.038], [6.362, 3.483, 0.37], [5.931, 10.839, 3.12], [4.407, 2.166, 8.676], [10.743, 11.372, 4.668], [0.06, 8.702, 1.124], [6.116, 5.366, 2.762], [3.508, 0.46, 4.488], [10.183, 4.502, 6.077], [4.57, 1.324, 11.019], [6.98, 1.292, 4.384], [9.067, 0.74, 7.124], [4.036, 10.611, 11.38], [5.11, 6.68, 9.578], [8.452, 10.106, 0.841], [8.225, 7.955, 10.244], [1.44, 9.162, 3.873], [10.089, 6.375, 8.347], [7.292, 2.13, 9.045], [0.088, 4.292, 4.268], [9.945, 8.839, 3.405], [2.187, 3.312, 4.779], [7.816, 4.41, 5.338], [0.254, 3.294, 0.944], [7.985, 10.167, 5.345], [4.748, 9.55, 5.427], [6.125, 0.153, 6.995], [7.702, 10.842, 9.505], [1.729, 0.106, 5.886], [5.512, 6.595, 5.491], [5.329, 8.905, 1.011], [9.626, 9.414, 7.845], [8.441, 1.181, 0.13], [8.1, 6.188, 0.473], [0.978, 5.832, 1.076]]}}, "structure_relaxed_by_dft": {"cubic_cell_side_angstrom": 11.579, "positions_angstrom": {"C": [[6.194, 10.378, 8.408], [3.817, 10.653, 3.213], [2.896, 2.05, 3.433], [7.77, 4.607, 3.413], [0.517, 7.323, 11.536], [8.227, 8.847, 6.671], [6.395, 5.394, 0.91], [10.018, 9.265, 1.588], [7.671, 0.301, 5.937], [5.976, 1.882, 7.674], [9.808, 8.07, 9.184], [10.153, 6.38, 6.463], [5.024, 8.109, 6.623], [4.454, 4.537, 3.054], [11.529, 1.184, 3.618], [6.9, 9.597, 1.904], [7.214, 6.022, 6.13], [4.549, 11.374, 6.078], [3.449, 9.283, 4.011], [0.063, 7.849, 4.021], [8.63, 7.613, 3.865], [4.864, 2.506, 0.758], [6.815, 7.331, 8.993], [6.857, 3.619, 10.153], [5.73, 7.022, 3.612], [6.372, 9.705, 4.548], [0.65, 10.32, 5.19], [8.859, 5.058, 8.707]], "N": [[10.396, 0.966, 6.01], [1.383, 9.48, 2.091], [7.344, 0.846, 10.265], [7.707, 2.539, 1.123], [9.02, 11.033, 8.367], [8.728, 2.18, 8.065], [9.454, 10.269, 4.364], [8.003, 9.651, 10.742]], "Si": [[1.426, 1.332, 2.375], [6.98, 8.375, 3.42], [10.586, 2.708, 2.925], [3.349, 0.133, 7.56], [4.17, 7.895, 2.878], [6.042, 2.868, 5.915], [5.02, 6.566, 0.338], [0.03, 7.372, 5.896], [3.789, 8.021, 8.1], [11.338, 6.246, 3.024], [8.57, 4.505, 10.464], [0.369, 1.778, 5.483], [0.009, 7.395, 9.746], [8.956, 6.083, 2.751], [10.247, 2.797, 10.719], [7.225, 5.7, 7.993], [0.109, 9.506, 6.822], [4.282, 4.458, 5.026], [8.596, 7.241, 5.759], [3.312, 5.896, 1.942], [8.199, 2.819, 2.807], [9.862, 3.483, 8.284], [6.597, 8.661, 7.649], [5.483, 4.435, 9.048], [4.117, 2.895, 2.317], [1.445, 7.873, 7.792], [2.54, 10.787, 1.72], [4.339, 10.15, 9.043], [6.389, 3.52, 0.375], [5.935, 10.838, 3.141], [4.394, 2.162, 8.69], [10.746, 11.391, 4.663], [0.086, 8.711, 1.103], [6.125, 5.37, 2.767], [3.482, 0.448, 4.491], [10.158, 4.503, 6.072], [4.829, 1.248, 11.025], [6.982, 1.285, 4.365], [9.057, 0.764, 7.111], [4.114, 10.548, 11.4], [5.049, 6.682, 9.599], [8.462, 10.045, 0.848], [8.198, 7.944, 10.229], [1.437, 9.161, 3.872], [10.083, 6.38, 8.353], [7.268, 2.16, 9.029], [0.061, 4.343, 4.243], [9.961, 8.855, 3.422], [2.137, 3.352, 4.717], [7.819, 4.413, 5.332], [0.223, 3.291, 0.94], [7.983, 10.171, 5.36], [4.736, 9.546, 5.437], [6.128, 0.145, 6.995], [7.661, 10.846, 9.509], [1.73, 0.066, 5.908], [5.513, 6.593, 5.491], [5.358, 8.876, 1.035], [9.597, 9.43, 7.868], [8.451, 1.22, 0.118], [8.107, 6.205, 0.467], [0.98, 5.838, 1.062]]}}, "run_times": ["melt and quenches on learned NEPs in LAMMPS, and an anneal on PET-MAD-S 1.6, 6 runs (98 to 102 atoms): 4,194 to 4,404 s each on 4 vCPUs (AMD EPYC).", "r²SCAN+rVV10 relaxation in VASP, 6 runs (98 to 102 atoms): 348 to 1,273 s each on 16 vCPUs (AMD EPYC).", "r²SCAN response to a field in VASP, 2 runs (98 atoms): 969 to 2,167 s each on 16 vCPUs (AMD EPYC, Intel Xeon).", "r²SCAN+rVV10 force constants in VASP, 2 runs (98 atoms): 649 to 733 s each on 16 vCPUs (AMD EPYC).", "r²SCAN+rVV10 elastic constants in VASP, 6 runs (98 to 102 atoms): 744 to 1,563 s each on 16 vCPUs (AMD EPYC, Intel Xeon).", "HSE06 levels in VASP, 4 runs (98 to 102 atoms): 95 to 789 s each on 16 vCPUs (AMD EPYC, Intel Xeon).", "r²SCAN optical spectrum in VASP, 4 runs (98 to 102 atoms): 480 to 633 s each on 16 vCPUs (AMD EPYC, Intel Xeon).", "r²SCAN response to a field in VASP, with no result, 2 runs: 80 to 107 s each on 16 vCPUs (AMD EPYC)."]}